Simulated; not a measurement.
{"formula": "InGa3N4", "space_group": "P-43m", "property": "vacancy", "of": {"defect": "In vacancy", "charge": 0}, "method": {"name": "r²SCAN supercell, relaxed in a fixed cell", "program": "dft", "known_error": "In 25 pure metals the vacancy's energy was 0.3 eV from the measured one on average and up to 1.1 eV off, and five vacancies other than O's in compounds with a gap were 0.2 to 1.1 eV too low; no alloy or metallic compound was checked, and of magnetic compounds only two oxides, whose O vacancies were 0.3 and 0.9 eV too high."}, "notes": ["It is in a supercell of 72 atoms that repeats every 10.3 Å.", "In the compound the chemical potential of In is at most its element's, and wherever it is lower, the vacancy costs less by as much.", "Only the neutral defect was calculated, though in a crystal with a gap a charged one may cost less.", "The remaining notes are on the crystal's structure and ground state.", "The gap in r²SCAN is typically 20 to 30% too narrow, by our tests."], "structure": {"cell": {"a": 4.623}, "sites": [["In", "1a", 0, 0, 0], ["Ga", "3c", 0, 0.5, 0.5], ["N", "4e", 0.2645, 0.2645, 0.2645]], "relaxed_in": "r²SCAN", "starting_structure": "a calculated one from the Alexandria database"}, "values": {"formation_energy_with_its_atom_put_in_its_element_eV": 5.85, "the_same_with_no_atom_moved_eV": 6.11, "element_as": "tetragonal In (space group I4/mmm)", "change_of_net_moment_muB": 3.0}, "ground_state": {"method": "r²SCAN", "program": "dft", "energy_above_hull_meV_per_atom": 55, "magnetic_order": "none"}, "notes_on_the_results": {"notes": ["Relaxing moves the nearest atoms: 4 N by 0.05 Å outwards.", "The crystal's gap in r²SCAN is 1.37 eV, and the vacancy leaves no level deep in it, and no free electrons or holes. Its empty levels lie down to about 0.3 eV under the conduction band, and its filled levels lie up to about 0.2 eV above the valence band.", "A learned potential (PET-OMat) gave DFT its first guess, and found no other low minimum by pushing the atoms around this vacancy. Two further starting structures for DFT had a new bond between two of the vacancy's anions, or one anion moved into the empty site. Those gave no clearly lower form. Also relaxed: the same site from a starting structure with bonded anions, 1.49 eV higher (its largest move is N's 1.13 Å, its shortest new contact is N–N at 1.36 Å and its highest filled level lies about 0.9 eV above the valence band); the same site from a starting structure with an anion in the empty site, 1.97 eV higher (its largest move is N's 2.27 Å, its shortest new contact is N–N at 1.45 Å and its highest filled level lies about 0.9 eV above the valence band)."]}, "run_times": {"this_property": ["The learned potential PET-OMat, relaxations of a supercell with a vacancy (71 atoms, 1 defect position): 33 s on 16 vCPUs (AMD EPYC).", "r²SCAN relaxation in a fixed cell (71 atoms, 9 k-points, 4 steps): 40 s on 4 vCPUs (Intel Xeon 6975P-C).", "r²SCAN relaxation in a fixed cell, 2 runs (9 k-points, 4 steps): 18 s (72 atoms) and 28 s (71 atoms, spin-polarised) on 16 vCPUs (AMD EPYC).", "r²SCAN single point, 4 runs: from 3 s (8 atoms, 81 k-points) to 86 s (71 atoms, 9 k-points, spin-polarised) on 4 vCPUs (Intel Xeon 6975P-C), summing to 3.0 min.", "r²SCAN single point, 2 runs (71 atoms, 9 k-points, spin-polarised): 18 to 63 s each on 16 vCPUs (AMD EPYC).", "r²SCAN single point (71 atoms, 3×3×3 k-mesh, spin-polarised): 4 s on one H100 GPU.", "r²SCAN relaxation in a fixed cell, 4 runs (71 atoms, 9 k-points): from 41 s (12 steps) to 76 s (spin-polarised, 7 steps) on 16 vCPUs (AMD EPYC), summing to 3.7 min.", "r²SCAN single point, 4 runs (71 atoms, 9 k-points, spin-polarised): 33 to 46 s each on 16 vCPUs (AMD EPYC), summing to 2.5 min.", "Together these used 2.6 vCPU-hours and 4 s of an H100.", "Its runs, timed or not, include those on the perfect crystal, but not any shared ones behind its element's energy."]}}